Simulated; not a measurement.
{"formula": "YPSe3S", "space_group": "P-1", "property": "relaxed structure and formation energy", "method": {"name": "r²SCAN+rVV10", "program": "dft", "known_error": "On layered crystals in our tests, it missed measured formation enthalpies by 0.08 eV per atom and volumes by 1.9% on average. Its competing phases and elements may have used any of our builds. Put on one zero, their energies agreed within 0.13 meV per atom in nine of ten, but about one magnetic run in fifty ended in another state."}, "notes": ["A learned potential took the relaxation's first steps, and DFT finished it. No distortion of lower symmetry was looked for, except any that an order of spins or orbitals brings, so the crystal may be unstable against one.", "The hull is built from a list of measured and predicted phases of these elements, in the same method. Most of those were relaxed by a learned potential and then loosely by DFT, which in a few left the potential's cell as it was.", "In our tests the cohesive energies of 22 transition metals missed by 0.4 eV per atom on average, and a compound carries its elements' errors in proportion.", "A label such as Se1 counts that element's sites, in the structure's order.", "The formation energy is relative to hcp Y (ferromagnetic in r²SCAN+rVV10, unlike the real metal; the moments lower that metal by about 40 meV per Y atom), black P (measured enthalpies usually start from red P or else from white P, which lies higher), trigonal Se and orthorhombic S₈.", "The gap in r²SCAN+rVV10 is typically 20 to 30% too narrow, by our tests."], "structure": {"cell": {"a": 6.664, "b": 6.819, "c": 7.162, "alpha": 84.92, "beta": 88.39, "gamma": 80.21}, "sites": [["Y", "2i", 0.2122, 0.1963, 0.0662], ["P", "2i", 0.3076, 0.7704, 0.7986], ["Se", "2i", 0.0753, 0.0421, 0.7341], ["Se", "2i", 0.1225, 0.533, 0.7679], ["Se", "2i", 0.4276, 0.2614, 0.3846], ["S", "2i", 0.3949, 0.7772, 0.0727]], "relaxed_in": "r²SCAN+rVV10", "before_relaxation": {"source": "a calculated one from the Open Quantum Materials Database", "space_group": "P-1", "cell": {"a": 6.682, "b": 6.864, "c": 7.715, "alpha": 88.24, "beta": 87.98, "gamma": 80.92}, "sites": [["Y", "2i", 0.2106, 0.2017, 0.0575], ["P", "2i", 0.3097, 0.7602, 0.8081], ["Se", "2i", 0.0747, 0.0224, 0.7464], ["Se", "2i", 0.1255, 0.5156, 0.7809], ["Se", "2i", 0.4189, 0.2703, 0.3612], ["S", "2i", 0.3887, 0.7845, 0.064]]}}, "values": {"formation_energy_eV_per_atom": -1.038, "energy_above_hull_meV_per_atom": 15, "cohesive_energy_eV_per_atom": 4.22, "band_gap_eV": 1.59, "gap_is_direct": false, "least_direct_gap_eV": 1.67, "density_g_per_cm3": 4.04, "volume_Å3_per_atom": 26.62, "magnetic_order": "none", "dimensions_of_bonding": 2, "is_polar": false, "nearest_neighbours_Å": {"P–S": 2.07, "P–Se": 2.16, "Y–S": 2.8}, "neighbours": {"Y": "2 S at 2.80 and 2.91 Å and 5 Se at 2.83 to 2.99 Å", "P": "1 S at 2.07 Å and 3 Se (1 at 2.16, 1 at 2.22 and 1 at 2.23 Å)", "Se1": "1 P at 2.23 Å and 2 Y at 2.91 and 2.98 Å", "Se2": "1 P at 2.22 Å and 2 Y at 2.94 and 2.99 Å", "Se3": "1 P at 2.16 Å and 1 Y at 2.83 Å", "S": "1 P at 2.07 Å and 2 Y at 2.80 and 2.91 Å"}, "lowest_mixture_of_other_formulas": [{"formula": "YPSe4", "space_group": "P2_1/c", "share_of_atoms": 0.75, "formation_energy_eV_per_atom": -0.992, "structure_is_by_analogy": true}, {"formula": "YPS4", "space_group": "I4_1/acd", "share_of_atoms": 0.25, "formation_energy_eV_per_atom": -1.235, "structure_is_from": "the Materials Project"}], "energy_above_that_mixture_meV_per_atom": 15}, "notes_on_the_results": {"notes": ["Through its 5 Se and 2 S, Y shares edges with 3 Y and 3 P, and a corner with 1 P. Through its 3 Se and 1 S, P shares edges with 3 Y, and a corner with 1 Y.", "The strongest bonds, judged by their lengths, form layers, and the shortest contact between those is Se–Se at 3.65 Å.", "Another structure of this formula, one from OQMD in space group P-1 too but with its atoms arranged differently, lies 13 meV per atom below the crystal. That structure has a formation energy of −1.051 eV per atom and 25.8 Å³ per atom, and is listed with 12 atoms in its primitive cell. On its own mesh of k-points, that structure's gap is 1.6 eV in r²SCAN+rVV10.", "No moments survive from a start with parallel spins.", "The band gap is indirect, from a point near k = (0.4, 0, −0.17) to a point near k = (0.06, 0.02, 0.25). The least direct gap lies at a point near k = (0.1, −0.02, 0.34). Here k is in the reciprocal axes of the conventional cell."]}, "run_times": {"relaxation_and_ground_state": ["The learned potential PET-MAD, first guess at the structure, which DFT may not use (12 atoms): 17 s on 4 vCPUs (AMD EPYC).", "r²SCAN+rVV10 single point (12 atoms, 36 k-points, spin-polarised): 10 s on 16 vCPUs (AMD EPYC).", "r²SCAN+rVV10 relaxation, 2 runs (12 atoms): 14 s (140 k-points, 2 steps) and 18 s (36 k-points, 9 steps) on 16 vCPUs (AMD EPYC).", "r²SCAN+rVV10 single point with band energies, 4 runs (12 atoms, 36 k-points): from 6 s (bands at 15 k-points) to 17 s (bands at 126 k-points) on 16 vCPUs (AMD EPYC), summing to 40 s.", "Together these used 23 vCPU-minutes."]}}